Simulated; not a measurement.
{"material": "amorphous Si₇₇Al₁₂P₁₁ oxide", "family": "silicate glasses and oxynitrides", "design": {"base": "Si", "second": "Al", "second_percent": 12, "third": "P", "third_percent": 11, "fourth": null, "fourth_percent": 0, "nitrogen": 0}, "nominal_atomic_percent": {"Al": 4.01, "O": 66.61, "P": 3.67, "Si": 25.71}, "method": "One cell of this glass, which learned potentials quenched from the melt and DFT then relaxed. One cell's values scatter about the glass's. Springs kept the hot anions from pairing. So fast a quench leaves more disorder than a real glass has, and the composition may really crystallise or unmix. VASP then calculated the cells in r²SCAN+rVV10 at one k-point, without spin. A cell counts as relaxed if no force is over 0.15 eV/Å. A learned potential proposes how the ions follow a strain or a field, and directions in which it slides are pinned. That can leave one cell's modulus a fifth too high. The moduli are Voigt's averages, an upper bound. Neighbours are counted within 1.32 times the cation's usual distance to its three nearest anions, and their means are over the cations. The mean bond length averages each kind of bond's median. The formation energy is from the elements' crystals and molecules, whose runs had their own cutoff and k-meshes, with no correction. The electrons' responses are plain r²SCAN's. The spectrum is of independent electrons on a finer mesh, with the empty bands raised by HSE06's shift. Tauc's line is fitted where α is 30,000 to 200,000 per cm, and no gap is given where it ends well below the cells' lowest transitions. The index is at 633 nm, from ε∞ in a finite field, with that spectrum's dispersion.", "check_against_measurements": {"summary": "Against measurements on dense films and bulk glasses of oxides and oxynitrides, this method's mean error, and its root-mean-square error in a change, were: density 1% low and 5% (45 cases); Young's modulus 18% low and 21% (29 cases); index 1% high and 3% (34 cases); dielectric constant κ 3% low and 37% (76 cases); Tauc gap 13% low and 23% (31 cases, and 1 with no value). Over amorphous materials of all sorts, they were 1% high and 2% for 50 bond lengths, and 1% high and 13% for 53 coordination numbers. No formation energy or thermal conductivity was compared.", "properties": {"density": {"bar": "met", "least_change_taken_as_resolved": "12%"}, "Young's modulus": {"bar": "missed, with an error in a change of 21% (23% among films), against a bar of 11% and 64% for predicting no change", "least_change_taken_as_resolved": "26%"}, "refractive index": {"bar": "missed, with an error in a change of 4.1% among films, against a bar of 3.5% and 19% for predicting no change", "least_change_taken_as_resolved": "7%"}, "dielectric constant κ": {"bar": "missed, with an error in a change of 37% (45% among films), against a bar of 15% and 90% for predicting no change", "least_change_taken_as_resolved": "57%"}, "Tauc gap": {"bar": "missed, with an error in a change of 23%, against a bar of 9% and 39% for predicting no change", "least_change_taken_as_resolved": "26%"}, "mean bond length": {"bar": "missed, with an error in a change of 2.7% among films, against a bar of 2% and 22% for predicting no change", "least_change_taken_as_resolved": "4%"}, "mean coordination number": {"bar": "missed, with an error in a change of 13% (15% among films), against a bar of 10% and 69% for predicting no change", "least_change_taken_as_resolved": "17%"}}}, "atoms_in_the_cell": {"Al": 4, "O": 68, "P": 4, "Si": 26}, "density_g_per_cm3": 2.314, "youngs_modulus_gpa": 69.924, "mean_coordination": 4.029, "mean_bond_length_angstrom": 1.623, "formation_energy_ev_per_atom": -2.912, "static_dielectric_constant": 4.149, "refractive_index": 1.481, "tauc_gap_ev": 7.436, "bulk_modulus_gpa": 40.365, "shear_modulus_gpa": 28.863, "electronic_dielectric_constant": 2.172, "hse06_gap_between_levels_at_gamma_ev": 6.668, "failures": [], "structure_from_the_learned_potential": {"cubic_cell_side_angstrom": 11.378, "positions_angstrom": {"Al": [[3.038, 0.585, 7.449], [7.047, 4.448, 0.77], [8.128, 6.435, 10.872], [9.244, 4.098, 6.923]], "O": [[5.637, 3.048, 5.392], [7.781, 4.166, 7.884], [7.714, 2.124, 4.182], [2.3, 9.533, 1.926], [11.0, 1.55, 1.584], [9.623, 0.387, 4.444], [0.661, 2.421, 8.514], [1.361, 4.55, 9.676], [10.536, 0.471, 8.285], [8.588, 10.687, 6.899], [11.006, 7.765, 5.287], [0.187, 8.082, 1.185], [8.39, 9.412, 4.638], [8.523, 3.626, 0.935], [10.27, 2.803, 3.755], [4.408, 9.967, 10.618], [3.739, 2.487, 1.822], [7.059, 6.268, 1.084], [10.514, 4.406, 8.072], [5.545, 1.669, 3.225], [7.081, 4.943, 10.398], [0.952, 5.786, 6.215], [8.253, 7.34, 9.463], [2.364, 6.988, 2.273], [2.283, 0.606, 5.904], [10.509, 3.482, 10.527], [6.243, 9.498, 6.129], [5.005, 7.598, 0.286], [6.121, 0.531, 5.295], [5.82, 3.775, 1.781], [3.727, 2.074, 8.123], [10.955, 10.503, 0.527], [4.859, 0.872, 10.023], [8.9, 8.946, 0.81], [9.635, 5.837, 0.018], [10.952, 4.215, 1.631], [10.329, 9.663, 2.923], [5.709, 3.114, 9.253], [3.471, 2.905, 10.413], [3.366, 4.746, 3.151], [4.239, 7.813, 9.17], [2.537, 0.333, 3.284], [11.193, 10.001, 6.649], [3.731, 5.443, 10.013], [3.128, 6.702, 4.833], [9.359, 2.513, 6.186], [0.166, 1.039, 10.414], [2.504, 8.081, 11.181], [4.035, 10.281, 4.842], [8.073, 10.847, 2.451], [3.265, 6.108, 7.409], [9.778, 9.342, 8.781], [1.696, 0.165, 8.588], [6.716, 10.573, 0.177], [4.477, 11.029, 7.31], [5.646, 5.649, 8.316], [1.425, 3.009, 2.864], [9.659, 5.404, 5.809], [2.364, 4.421, 0.741], [8.25, 8.103, 6.973], [6.622, 8.685, 2.039], [1.897, 0.462, 0.761], [1.394, 9.794, 4.624], [1.854, 8.206, 6.601], [5.85, 1.539, 0.724], [10.462, 7.04, 7.758], [4.962, 6.788, 2.822], [4.333, 11.162, 1.394]], "P": [[5.277, 2.343, 1.857], [4.467, 2.226, 9.427], [6.246, 1.95, 4.662], [0.464, 0.969, 8.924]], "Si": [[1.818, 8.141, 1.281], [2.537, 10.95, 4.711], [0.649, 8.936, 5.769], [3.453, 6.354, 3.297], [9.114, 10.458, 3.654], [2.802, 11.054, 1.845], [2.307, 6.676, 6.248], [10.011, 10.446, 7.631], [6.609, 4.48, 8.862], [7.557, 9.801, 1.323], [4.026, 8.421, 10.656], [7.844, 9.418, 6.154], [10.434, 9.23, 1.365], [2.679, 3.704, 2.161], [4.209, 6.276, 8.688], [5.873, 7.333, 1.608], [9.28, 1.96, 4.712], [11.377, 3.804, 9.207], [2.686, 4.365, 10.546], [5.208, 11.238, 11.376], [5.171, 10.674, 5.928], [9.189, 7.883, 8.293], [11.232, 2.888, 2.493], [9.893, 4.307, 0.415], [10.8, 6.421, 6.255], [0.309, 0.534, 0.563]]}}, "structure_relaxed_by_dft": {"cubic_cell_side_angstrom": 11.373, "positions_angstrom": {"Al": [[3.027, 0.593, 7.438], [7.055, 4.457, 0.783], [8.123, 6.435, 10.865], [9.246, 4.092, 6.932]], "O": [[5.626, 3.028, 5.391], [7.78, 4.146, 7.884], [7.72, 2.12, 4.221], [2.292, 9.528, 1.919], [11.0, 1.557, 1.574], [9.63, 0.382, 4.45], [0.642, 2.428, 8.513], [1.361, 4.549, 9.682], [10.534, 0.473, 8.269], [8.564, 10.69, 6.902], [10.997, 7.752, 5.276], [0.185, 8.065, 1.179], [8.387, 9.415, 4.64], [8.523, 3.624, 0.955], [10.266, 2.796, 3.76], [4.399, 9.969, 10.619], [3.743, 2.472, 1.84], [7.055, 6.277, 1.073], [10.497, 4.428, 8.094], [5.584, 1.675, 3.211], [7.088, 4.932, 10.399], [0.951, 5.783, 6.22], [8.248, 7.338, 9.457], [2.365, 6.98, 2.268], [2.269, 0.606, 5.895], [10.515, 3.473, 10.543], [6.228, 9.487, 6.118], [5.009, 7.598, 0.28], [6.118, 0.519, 5.279], [5.813, 3.772, 1.761], [3.723, 2.076, 8.116], [10.961, 10.494, 0.537], [4.856, 0.873, 10.01], [8.895, 8.946, 0.805], [9.628, 5.834, 0.018], [10.954, 4.22, 1.644], [10.326, 9.653, 2.924], [5.703, 3.107, 9.248], [3.474, 2.901, 10.406], [3.376, 4.742, 3.157], [4.249, 7.814, 9.161], [2.522, 0.339, 3.272], [11.165, 9.995, 6.626], [3.736, 5.442, 10.011], [3.118, 6.712, 4.83], [9.387, 2.503, 6.208], [0.152, 1.024, 10.399], [2.503, 8.074, 11.169], [4.022, 10.278, 4.821], [8.073, 10.853, 2.449], [3.267, 6.106, 7.408], [9.773, 9.344, 8.776], [1.69, 0.182, 8.578], [6.721, 10.578, 0.163], [4.463, 11.028, 7.294], [5.653, 5.642, 8.319], [1.428, 2.998, 2.873], [9.652, 5.392, 5.81], [2.378, 4.407, 0.748], [8.251, 8.103, 6.967], [6.614, 8.699, 2.037], [1.905, 0.468, 0.743], [1.383, 9.788, 4.613], [1.841, 8.206, 6.603], [5.833, 1.534, 0.716], [10.458, 7.043, 7.751], [4.961, 6.793, 2.82], [4.338, 11.151, 1.403]], "P": [[5.278, 2.342, 1.853], [4.463, 2.221, 9.418], [6.246, 1.937, 4.661], [0.456, 0.977, 8.917]], "Si": [[1.817, 8.131, 1.274], [2.522, 10.949, 4.697], [0.638, 8.93, 5.757], [3.454, 6.354, 3.297], [9.114, 10.454, 3.652], [2.801, 11.05, 1.837], [2.307, 6.676, 6.249], [9.995, 10.448, 7.62], [6.612, 4.468, 8.866], [7.556, 9.81, 1.315], [4.024, 8.421, 10.648], [7.828, 9.417, 6.15], [10.432, 9.217, 1.365], [2.685, 3.695, 2.174], [4.216, 6.275, 8.683], [5.872, 7.341, 1.607], [9.292, 1.953, 4.731], [11.369, 3.811, 9.217], [2.691, 4.363, 10.547], [5.207, 11.241, 11.372], [5.158, 10.665, 5.913], [9.186, 7.883, 8.289], [11.231, 2.885, 2.498], [9.893, 4.307, 0.429], [10.794, 6.412, 6.251], [0.313, 0.533, 0.556]]}}, "run_times": ["melt and quench on the learned potential PET-MAD-S 1.6 (with VASP's single points, to correct its pressure), 6 runs (101 to 102 atoms): 5,398 to 9,985 s each on 4 vCPUs (AMD EPYC).", "r²SCAN+rVV10 relaxation in VASP, 6 runs (101 to 102 atoms): 239 to 852 s each on 16 vCPUs (AMD EPYC, Intel Xeon).", "r²SCAN response to a field in VASP, 4 runs (101 to 102 atoms): 1,468 to 3,142 s each on 16 vCPUs (AMD EPYC).", "r²SCAN response to a field in VASP (again, by damped steps, as the Born charges had missed their sum rule), 2 runs (101 to 102 atoms): 2,243 to 3,324 s each on 16 vCPUs (AMD EPYC).", "r²SCAN+rVV10 force constants in VASP, 4 runs (101 to 102 atoms): 513 to 1,004 s each on 16 vCPUs (AMD EPYC).", "r²SCAN+rVV10 elastic constants in VASP, 6 runs (101 to 102 atoms): 736 to 1,193 s each on 16 vCPUs (AMD EPYC, Intel Xeon).", "HSE06 levels in VASP, 4 runs (101 to 102 atoms): 145 to 291 s each on 16 vCPUs (AMD EPYC).", "r²SCAN optical spectrum in VASP, 4 runs (101 to 102 atoms): 427 to 1,644 s each on 16 vCPUs (AMD EPYC, Intel Xeon)."]}